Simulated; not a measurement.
{"formula": "Dy2TiO5", "space_group": "Pnma", "property": "refractive index and optical absorption", "method": {"name": "r²SCAN by independent particles, moved to HSE06's gap, without excitons, local fields, phonons or spin–orbit coupling", "program": "our DFT code"}, "notes": ["The 4f electrons of Dy are held in the core, so every transition from or to them is missing, and the real crystal can absorb light below these onsets.", "The onsets share the error of HSE06's gap. In our tests on 35 oxides of early transition metals to which it gave over 4 eV, HSE06's gap was always wider than the measured one, mostly an edge of absorption, by 1.0 eV on average.", "The remaining notes are on the crystal's structure and ground state.", "Dy is calculated as trivalent, with its 4f electrons held in the core, so their moment and levels are left out. Its PAW file is pslibrary's, regenerated with an added f projector that was set by agreement with VASP.", "The gap in r²SCAN is usually too narrow, but the 4f levels that are left out, above all Pr's and Tb's, can really lie inside a wide gap, and make the real one narrower still."], "caution": "The crystal's structure or ground state is in some doubt; see the notes after the results.", "structure": {"cell": {"a": 10.326, "b": 3.681, "c": 11.233}, "sites": [["Dy", "4c", 0.1159, 0.25, 0.2237], ["Dy", "4c", 0.1364, 0.25, 0.5559], ["Ti", "4c", 0.1734, 0.25, 0.8809], ["O", "4c", 0.006, 0.25, 0.846], ["O", "4c", 0.2242, 0.25, 0.043], ["O", "4c", 0.2557, 0.25, 0.7297], ["O", "4c", 0.264, 0.25, 0.3836], ["O", "4c", 0.4937, 0.25, 0.105]], "relaxed_in": "r²SCAN", "starting_structure": "a calculated one from the Materials Project"}, "values": {"refractive_index_at_long_wavelengths": 1.97, "electronic_permittivity": 3.9, "refractive_index_at_589_nm": 2.01, "refractive_index_at_589_nm_by_polarisation": {"along a": 2.01, "along b": 2.0, "along c": 2.02}, "birefringence_at_long_wavelengths": 0.022, "birefringence_at_589_nm": 0.024, "abbe_number": 39, "onset_of_direct_absorption_at_1_per_μm_eV": 5.32, "onset_above_band_gap_eV": 0.11, "onset_of_direct_absorption_at_10_per_μm_eV": 5.53, "direct_absorption_at_589_nm_per_μm": 0, "efficiency_of_an_ideal_solar_cell_0.5_μm_thick_by_direct_absorption_percent": 0.0}, "ground_state": {"method": "r²SCAN", "program": "our DFT code", "energy_above_hull_meV_per_atom": 0, "magnetic_order_without_4f_moments": "none"}, "notes_on_the_results": {"notes": ["Every transition is moved up by 1.30 eV, which makes the least direct gap 5.29 eV, as in HSE06. The band gap in HSE06 is 5.20 eV, and without phonons nothing is absorbed between the two.", "The transition across r²SCAN's least direct gap, at Γ, is weak: its Kane energy 2|p|²/m is 0.78 eV, as a mean over polarisations (0.00 along a, 0.00 along b and 2.3 along c). That is summed over the 2 transitions within about 0.03 eV of the lowest. The first transition at that point whose mean Kane energy is 1 eV or more lies 0.27 eV higher.", "Some polarisation reaches 1 per μm at 5.29 eV, and at 5.59 eV all of them do, a spread of 0.30 eV. By axis, it is first reached at 5.59 eV along a, 5.41 eV along b and 5.29 eV along c.", "Up to 12 eV, the mean ε₂, smoothed, has peaks of 1.9 at 5.8 eV, 5.5 at 8.8 eV and 4.5 at 11.7 eV.", "The remaining notes are on the crystal's structure and ground state.", "Learned potentials relaxed some other structures of this formula and put them higher, and DFT didn't calculate them, so one may still be lower."], "on_the_method": {"known_error": "We have no test with 4f electrons held in the core, and in our tests on 54 other crystals with direct gaps over 1.2 eV, it missed the refractive index measured below the gap by 3% on average."}}, "run_times": {"this_property": ["Our DFT code, HSE06 single point with band energies (32 atoms, 12 k-points, bands at 7 k-points): 6.2 min on 16 vCPUs (AMD EPYC).", "Our DFT code, r²SCAN single point with independent-particle optics, 2 runs (32 atoms, 40 k-points): 66 s (1 k-point for the optics, 114 empty bands) and 15 min (153 empty bands) on 4 vCPUs (AMD EPYC).", "Together these used 2.7 vCPU-hours."]}}